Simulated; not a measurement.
{"material": "amorphous SiO₂/largely crystalline HfO₂ with an oxide layer of 50% Ag and 50% Sn", "family": "dipole layers between amorphous silica and largely crystalline hafnia", "design": {"dopant": "Ag", "codopant": "Sn", "share": 50}, "added_cations_1e14_per_cm2": {"Ag": 3.63, "Sn": 3.63}, "method": "Learned potentials made this structure. NEP89 quenched the two films, and PET-MAD relaxed them, and then, with every mass set to 25 u, melted the middle of the stack at 5000 K, held it at 3200 K for 4.5 ps, cooled it to 1400 K in 9 ps and then to 100 K, and relaxed it. r²SCAN at 500 eV (PAW, Γ point, dipole correction) then relaxed it for up to 12 steps, towards 0.12 eV/Å. Atoms tagged 0 stayed where the potentials put them, and those tagged 2 moved as one body. The undoped stacks' and crystalline oxides' values were calculated beforehand in the DFT code, with the same PAW files. A threshold shift is the vacuum step of a blank, which is the same stack with a layer of HfO₂, less this stack's.", "check_against_measurements": "This method missed its check: for six elements, differences between mean shifts were 0.32 V off, where 0.25 was allowed and predicting no change gives 0.44. That supports a large change's direction, and not its size. The other quantities are unchecked. No measured shift was compared for Ag. No measured shift was compared for Sn.", "limits": "There is no silicon channel, gate metal or fixed charge, and the layer was put at the interface by hand. The potentials have no explicit long-range electrostatics. PET-MAD's energies favour large dipoles more than r²SCAN's do, so it probably exaggerates differences between layers. The slab's free faces can set its gap. The melt's height is fixed by an assumed volume for each oxide, which the added thickness mostly repeats.", "note": "This is one small glass. Its step scatters from glass to glass by 0.6 to 1.2 V, depending on the layer, so only the mean of many is a prediction. A state's shares are as the DFT code divides it among the atoms, and another division would give other shares.", "zero_of_the_shifts": "The blank only adds HfO₂ to HfO₂, which should shift nothing, yet its vacuum step lies 0.26 ± 0.05 V from that of the stack with no layer, for an unknown cause. So the zero of these shifts is unsure by about that much, and those from the blank were mostly more negative than the measured ones.", "threshold_shift_of_all_cells_V": {"mean": -0.548, "standard_error": 0.089, "cells": 108, "mean_from_the_stack_with_no_layer": -0.274}, "r2SCAN": {"vacuum_step_hafnia_less_silica_eV": -1.374, "slab_gap_eV": 2.485, "highest_filled_state_shares": {"O": 0.49, "Si": 0.03, "Hf": 0.0, "Sn": 0.0, "Ag": 0.48}, "lowest_empty_state_shares": {"O": 0.54, "Si": 0.02, "Hf": 0.12, "Sn": 0.21, "Ag": 0.11}, "threshold_shift_V": -0.197, "largest_force_left_eV_per_angstrom": 0.083, "dopants": {"Ag": {"effective_coordination_number": 3.28, "oxygen_bond_angstrom": 2.319, "share_of_its_oxygens_on_Si": 0.8, "share_of_its_oxygens_on_Hf": 0.2}, "Sn": {"effective_coordination_number": 5.43, "oxygen_bond_angstrom": 2.056, "share_of_its_oxygens_on_Si": 0.15, "share_of_its_oxygens_on_Hf": 0.8}}, "Si_O_Si_bridges": 42, "oxygens_on_one_Si": 12, "O_O_bonds": 0}, "structure_from_the_learned_potentials": {"cell_angstrom": [10.5, 10.5, 29.0], "elements": "O Si Si O O Si Si O O Si O O O O O O Si Si O O O O O Si O O O O O Si O O Si Si Si O O O O O Si O Si O O Si O Si O O O O O O Si Si Si O Si O Si O O O O O Si Si Si O O O O O O O Hf O O Hf Hf O Hf O Hf O O Hf O O O Hf O O Hf O Hf O O Hf O O O O Hf O O O Hf Hf O O O Hf O Hf O Hf O O O Hf O Hf O Hf O O O Hf O O Hf O O Hf O Hf O O O Hf O O Sn Sn Ag O O O Sn O Ag Ag Ag O O O O O Sn O", "tags": "011101101001001000001100111100000101100011010011010001100011010011011000122121121211212112122221111211222212211222212111211221121211122122112122111111111111111111", "positions_angstrom": [[3.617, 1.126, 7.583], [10.258, 2.136, 11.734], [7.87, 0.806, 12.22], [7.934, 0.622, 10.555], [2.63, 7.328, 5.756], [6.968, 6.101, 11.686], [2.32, 1.064, 11.62], [6.095, 4.151, 5.993], [7.858, 6.008, 13.063], [1.507, 3.139, 6.379], [9.418, 0.23, 6.21], [1.831, 7.94, 10.209], [2.141, 4.634, 6.14], [0.182, 6.115, 6.202], [5.886, 2.544, 10.279], [10.441, 2.784, 6.047], [6.279, 2.517, 6.184], [1.749, 6.162, 6.532], [7.219, 9.412, 7.062], [8.988, 1.961, 8.133], [1.398, 10.305, 11.194], [9.462, 3.512, 11.714], [2.459, 2.173, 5.482], [8.832, 9.543, 7.163], [6.739, 4.541, 11.363], [4.186, 9.06, 10.769], [9.952, 8.451, 10.74], [6.31, 8.558, 14.961], [9.32, 8.074, 6.767], [2.61, 7.685, 8.852], [4.846, 8.746, 6.523], [6.202, 2.205, 7.782], [6.778, 5.261, 6.984], [7.71, 9.302, 14.555], [9.443, 6.507, 7.138], [10.282, 1.589, 10.192], [6.947, 2.087, 12.546], [1.699, 2.822, 7.974], [9.465, 6.393, 8.77], [7.808, 2.2, 5.732], [6.072, 7.644, 16.284], [5.552, 6.872, 11.437], [3.26, 8.761, 6.3], [10.295, 5.88, 11.17], [5.09, 1.649, 5.467], [9.194, 1.832, 6.508], [2.899, 1.654, 10.145], [0.977, 8.751, 11.297], [9.324, 9.931, 8.661], [7.875, 6.885, 10.61], [3.969, 6.852, 9.166], [2.619, 8.9, 7.777], [6.53, 4.688, 8.484], [9.431, 1.074, 12.661], [5.967, 3.196, 11.828], [3.077, 2.262, 8.61], [6.088, 8.315, 7.429], [6.265, 6.781, 6.939], [9.444, 6.962, 10.323], [1.303, 2.273, 12.141], [3.602, 1.123, 5.952], [3.043, 0.734, 13.046], [8.343, 5.433, 6.639], [1.749, 6.509, 8.14], [7.394, 10.073, 13.137], [8.968, 8.307, 14.283], [5.746, 3.326, 8.861], [9.083, 0.873, 9.388], [4.933, 7.786, 10.212], [5.972, 8.356, 9.062], [3.092, 10.142, 5.45], [4.138, 3.494, 8.71], [9.556, 4.16, 17.575], [0.377, 8.036, 21.527], [0.426, 9.787, 23.482], [4.38, 9.583, 19.221], [1.792, 9.785, 22.007], [4.574, 7.178, 16.648], [9.34, 1.202, 17.791], [7.041, 2.778, 22.026], [8.734, 6.098, 17.383], [5.63, 1.033, 21.537], [5.576, 0.902, 19.436], [3.947, 1.563, 18.617], [9.632, 4.529, 23.118], [4.358, 6.495, 19.24], [8.485, 9.783, 23.547], [0.23, 4.556, 19.4], [0.978, 9.799, 15.129], [8.152, 4.528, 21.739], [4.045, 4.267, 18.136], [7.041, 6.279, 22.025], [3.228, 9.783, 23.541], [8.486, 6.283, 23.547], [1.792, 2.784, 22.004], [1.579, 9.77, 19.855], [0.259, 7.979, 19.31], [9.92, 3.715, 14.578], [6.535, 8.551, 17.627], [7.044, 9.78, 22.021], [1.475, 0.94, 17.871], [6.888, 9.756, 19.863], [5.671, 2.779, 23.498], [5.625, 4.528, 21.539], [1.791, 6.285, 22.007], [2.907, 8.036, 21.723], [9.553, 6.217, 19.303], [8.155, 8.03, 21.734], [9.631, 8.031, 23.117], [5.625, 4.724, 19.365], [2.698, 5.518, 15.696], [5.626, 8.024, 21.538], [8.485, 2.778, 23.551], [9.633, 1.032, 23.116], [5.672, 6.277, 23.498], [3.072, 6.191, 17.634], [0.375, 4.534, 21.526], [0.15, 1.033, 19.418], [9.592, 9.805, 19.506], [9.485, 2.815, 19.818], [0.428, 2.784, 23.483], [2.585, 2.786, 17.875], [6.506, 2.797, 19.9], [4.374, 4.532, 23.119], [5.67, 9.781, 23.488], [0.32, 7.941, 14.594], [1.509, 6.255, 19.865], [2.909, 1.033, 21.721], [6.86, 1.148, 17.947], [4.374, 8.032, 23.119], [1.996, 2.61, 15.843], [6.803, 6.346, 19.903], [8.214, 9.899, 17.917], [2.905, 4.537, 21.723], [0.427, 6.283, 23.484], [5.664, 8.013, 19.444], [0.38, 1.038, 21.525], [4.375, 1.031, 23.118], [1.516, 4.634, 17.748], [1.58, 2.827, 19.735], [8.158, 1.031, 21.731], [2.325, 0.699, 14.96], [3.228, 2.784, 23.534], [3.228, 6.286, 23.538], [0.865, 4.662, 15.615], [8.119, 2.792, 18.317], [9.386, 1.669, 15.322], [4.622, 3.415, 12.59], [3.482, 10.406, 16.286], [8.167, 10.222, 15.823], [2.766, 9.895, 18.101], [10.348, 6.376, 16.196], [0.482, 4.305, 9.637], [5.282, 0.327, 10.419], [3.78, 4.56, 14.102], [7.072, 4.482, 18.006], [1.912, 8.009, 17.887], [0.637, 5.924, 13.881], [1.082, 8.282, 12.816], [9.28, 8.134, 17.739], [9.612, 5.045, 12.964], [7.166, 6.472, 16.255]]}, "structure_after_r2SCAN": {"cell_angstrom": [10.5, 10.5, 29.0], "elements": "O Si Si O O Si Si O O Si O O O O O O Si Si O O O O O Si O O O O O Si O O Si Si Si O O O O O Si O Si O O Si O Si O O O O O O Si Si Si O Si O Si O O O O O Si Si Si O O O O O O O Hf O O Hf Hf O Hf O Hf O O Hf O O O Hf O O Hf O Hf O O Hf O O O O Hf O O O Hf Hf O O O Hf O Hf O Hf O O O Hf O Hf O Hf O O O Hf O O Hf O O Hf O Hf O O O Hf O O Sn Sn Ag O O O Sn O Ag Ag Ag O O O O O Sn O", "tags": "011101101001001000001100111100000101100011010011010001100011010011011000122121121211212112122221111211222212211222212111211221121211122122112122111111111111111111", "positions_angstrom": [[3.617, 1.126, 7.583], [10.325, 2.174, 11.664], [7.893, 0.906, 12.102], [7.932, 0.744, 10.462], [2.63, 7.328, 5.756], [7.003, 6.139, 11.646], [2.364, 1.043, 11.535], [6.095, 4.151, 5.993], [7.886, 6.017, 13.023], [1.507, 3.139, 6.379], [9.418, 0.23, 6.21], [1.821, 7.902, 10.197], [2.141, 4.634, 6.14], [0.182, 6.115, 6.202], [5.874, 2.572, 10.291], [10.441, 2.784, 6.047], [6.279, 2.517, 6.184], [1.749, 6.162, 6.532], [7.219, 9.412, 7.062], [8.988, 1.961, 8.133], [1.436, 10.32, 11.064], [9.608, 3.584, 11.614], [2.459, 2.173, 5.482], [8.832, 9.543, 7.163], [6.842, 4.582, 11.261], [4.166, 9.058, 10.739], [9.968, 8.522, 10.726], [6.384, 8.629, 14.645], [9.32, 8.074, 6.767], [2.61, 7.685, 8.852], [4.846, 8.746, 6.523], [6.202, 2.205, 7.782], [6.778, 5.261, 6.984], [7.808, 9.351, 14.263], [9.443, 6.507, 7.138], [10.349, 1.587, 10.145], [7.003, 2.177, 12.527], [1.699, 2.822, 7.974], [9.465, 6.393, 8.77], [7.808, 2.2, 5.732], [6.219, 7.823, 16.028], [5.564, 6.872, 11.42], [3.26, 8.761, 6.3], [10.32, 5.98, 11.125], [5.09, 1.649, 5.467], [9.194, 1.832, 6.508], [2.929, 1.681, 10.122], [1.007, 8.784, 11.246], [9.324, 9.931, 8.661], [7.888, 6.987, 10.602], [3.969, 6.852, 9.166], [2.619, 8.9, 7.777], [6.53, 4.688, 8.484], [9.446, 1.143, 12.573], [6.031, 3.284, 11.796], [3.077, 2.262, 8.61], [6.088, 8.315, 7.429], [6.265, 6.781, 6.939], [9.451, 7.043, 10.29], [1.35, 2.202, 12.168], [3.602, 1.123, 5.952], [3.207, 0.717, 12.87], [8.343, 5.433, 6.639], [1.749, 6.509, 8.14], [7.423, 10.084, 12.86], [9.08, 8.362, 14.04], [5.746, 3.326, 8.861], [9.129, 0.892, 9.356], [4.931, 7.784, 10.202], [5.972, 8.356, 9.062], [3.092, 10.142, 5.45], [4.138, 3.494, 8.71], [9.706, 4.333, 17.278], [0.65, 8.214, 21.075], [0.698, 9.965, 23.03], [4.584, 9.757, 18.843], [2.064, 9.963, 21.555], [4.803, 7.472, 16.741], [9.551, 1.364, 17.404], [7.313, 2.956, 21.573], [8.83, 6.233, 17.133], [5.902, 1.211, 21.085], [5.806, 1.045, 19.012], [4.168, 1.701, 18.206], [9.905, 4.707, 22.665], [4.538, 6.577, 19.1], [8.757, 9.961, 23.095], [0.403, 4.678, 18.999], [1.038, 9.978, 14.972], [8.424, 4.706, 21.286], [4.235, 4.448, 17.792], [7.313, 6.457, 21.573], [3.5, 9.961, 23.089], [8.759, 6.46, 23.095], [2.064, 2.962, 21.552], [1.824, 9.99, 19.428], [0.439, 8.178, 18.878], [10.074, 3.852, 14.436], [6.778, 8.8, 17.248], [7.316, 9.958, 21.568], [1.696, 1.13, 17.404], [7.115, 9.918, 19.432], [5.943, 2.956, 23.045], [5.897, 4.706, 21.087], [2.063, 6.463, 21.554], [3.179, 8.214, 21.271], [9.811, 6.395, 18.982], [8.428, 8.208, 21.281], [9.903, 8.209, 22.665], [5.844, 4.892, 18.96], [2.852, 5.905, 15.524], [5.899, 8.202, 21.086], [8.758, 2.956, 23.098], [9.905, 1.21, 22.664], [5.944, 6.455, 23.046], [3.157, 6.358, 17.533], [0.648, 4.712, 21.073], [0.393, 1.211, 18.986], [9.842, 9.98, 19.107], [9.698, 2.952, 19.431], [0.7, 2.962, 23.03], [2.839, 2.958, 17.481], [6.757, 2.957, 19.475], [4.646, 4.71, 22.667], [5.942, 9.959, 23.036], [0.427, 8.076, 14.514], [1.814, 6.409, 19.353], [3.181, 1.211, 21.269], [7.063, 1.319, 17.517], [4.646, 8.21, 22.667], [2.243, 2.857, 15.473], [7.075, 6.532, 19.364], [8.419, 10.066, 17.548], [3.177, 4.715, 21.271], [0.699, 6.46, 23.031], [5.805, 8.139, 18.96], [0.652, 1.216, 21.073], [4.648, 1.209, 22.665], [1.686, 4.74, 17.384], [1.816, 2.982, 19.325], [8.43, 1.209, 21.278], [2.406, 0.851, 14.714], [3.501, 2.962, 23.082], [3.5, 6.464, 23.086], [1.107, 4.843, 15.318], [8.31, 2.932, 17.913], [9.533, 1.78, 15.009], [4.718, 3.582, 12.581], [3.685, 10.536, 15.898], [8.279, 10.33, 15.473], [2.987, 10.079, 17.704], [10.474, 6.479, 15.966], [0.571, 4.426, 9.576], [5.303, 0.318, 10.422], [3.961, 4.907, 13.973], [7.251, 4.6, 17.569], [2.055, 8.24, 17.49], [0.785, 6.04, 13.662], [1.211, 8.386, 12.763], [9.452, 8.289, 17.368], [9.681, 5.138, 12.867], [7.261, 6.617, 15.994]]}, "run_times": ["melt and quench of 2 cells with the learned potential PET-MAD, 64 runs (162 atoms): 2,588 to 4,811 s each on 4 vCPUs (AMD EPYC, Intel Xeon).", "r²SCAN relaxation, 127 runs (162 atoms): 123 to 1,212 s each on 16 vCPUs (AMD EPYC, Intel Xeon).", "HSE06 single point, 3 runs (162 atoms): 427 to 565 s each on 16 vCPUs (AMD EPYC)."]}